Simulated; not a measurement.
{"formula": "Rh5Zn2InB2", "space_group": "P4/mbm", "property": "electric field gradients and quadrupole couplings", "method": {"name": "r²SCAN", "program": "dft", "known_error": "In our tests on 74 crystals, 83 quadrupole couplings of various elements lay typically 10% from the measured ones, and within 25% four times in five, though small ones can be far off."}, "notes": ["The gradients are for atoms at rest. Vzz is the tensor's principal value of largest size. A coupling is the size of eQVzz/h, for the isotope's tabulated quadrupole moment Q (Stone, IAEA, INDC(NDS)-0833, 2021). A site's number counts its element's sites in the structure's order.", "Spin–orbit coupling is left out, which can move the gradients at and beside In. In our tests it moved some heavy elements' by next to nothing, and Bi's in Bi₂Se₃ by over half."], "caution": "Some of these results are doubtful; see the notes after them.", "structure": {"cell": {"a": 9.497, "c": 2.908}, "sites": [["Rh", "2c", 0, 0.5, 0.5], ["Rh", "8j", 0.0732, 0.2231, 0.5], ["Zn", "4g", 0.1778, 0.6778, 0], ["In", "2a", 0, 0, 0], ["B", "4g", 0.3762, 0.8762, 0]], "relaxed_in": "r²SCAN", "starting_structure": "a calculated one from the Alexandria database"}, "values": {"sites": {"Rh1": {"Vzz_1e21_V_per_m2": -5.21, "asymmetry": 0.32}, "Rh2": {"Vzz_1e21_V_per_m2": 1.71, "asymmetry": 0.25}, "Zn": {"Vzz_1e21_V_per_m2": -0.89, "asymmetry": 0.02, "isotope": "67Zn", "quadrupole_coupling_size_MHz": 2.62, "highest_NQR_line_MHz": 0.787}, "In": {"Vzz_1e21_V_per_m2": 1.62, "asymmetry": 0.0, "Vzz_axis": "along c (towards a neighbouring In)", "isotope": "115In", "quadrupole_coupling_size_MHz": 30.2, "highest_NQR_line_MHz": 5.03}, "B": {"Vzz_1e21_V_per_m2": 0.52, "asymmetry": 0.37, "isotope": "11B", "quadrupole_coupling_size_MHz": 0.514, "highest_NQR_line_MHz": 0.263}}}, "ground_state": {"method": "r²SCAN", "program": "dft", "energy_above_hull_meV_per_atom": 83, "magnetic_order": "none"}, "notes_on_the_results": {"notes": ["By Löwdin's projections, In's p orbital along the axis of Vzz holds 0.72 electrons, and the two across it 0.84 each on average. These counts move charge from anions to cations, so they compare only between sites with like neighbours, and to about 0.03 electron. In our tests an imbalance of under 0.2 electron followed the gradient poorly.", "At Rh1, Rh2, Zn and B, a coarser mesh of k-points may change the gradient by up to a quarter, or by 0.04 × 10²¹ V/m² where it is small."]}, "run_times": {"this_property": ["r²SCAN single point with electric field gradients, 2 runs (20 atoms): 17 s (324 k-points) and 38 s (700 k-points) on 16 vCPUs (Intel Xeon).", "r²SCAN single point (20 atoms, 324 k-points): 22 s on 16 vCPUs (Intel Xeon).", "Together these used 21 vCPU-minutes."]}}